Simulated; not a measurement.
{"formula": "MgTiI4", "space_group": "P2/m", "property": "magnetic ground state among collinear orders", "method": {"name": "r²SCAN+U+rVV10 (U = 1.4 eV on Ti)", "program": "dft", "known_error": "On oxides and halides with a U in our tests, it told rightly whether a magnet has a net moment or is an antiferromagnet in 158 of 184, missed measured ordered moments by 0.3 μB on average, and gave an order to 10 of 11 that really have none. Its competing phases and elements may have used any of our builds. Put on one zero, their energies agreed within 0.13 meV per atom in nine of ten, but about one magnetic run in fifty ended in another state."}, "notes": ["The moments are spins alone, and a site's is that within a sphere whose radius is about 0.4 of its atom's shortest bond.", "The values with spin–orbit coupling rest on a further run, with no atom moved and the spins started along c. All the others leave it out.", "In our tests on five chlorides and bromides, the gap in r²SCAN with a U was up to 1.5 eV too narrow."], "caution": "Some of these results are doubtful; see the notes after them.", "structure": {"cell": {"a": 7.263, "b": 4.169, "c": 7.269, "beta": 109.46}, "sites": [["Mg", "1a", 0, 0, 0], ["Ti", "1e", 0.5, 0.5, 0], ["I", "2m", 0.2497, 0, 0.758], ["I", "2n", 0.2463, 0.5, 0.2415]], "relaxed_in": "r²SCAN+U+rVV10 (U = 1.4 eV on Ti)", "starting_structure": "a calculated one from the Open Quantum Materials Database"}, "values": {"magnetic_order": "antiferromagnetic", "kind_of_order_is_decided_in_this_method": true, "net_moment_μB_per_formula_unit": 0.0, "site_moments_μB": {"Ti": [1.69, -1.69]}, "with_spin_orbit": {"sizes_of_spin_moments_μB": {"Ti": 1.69}}, "without_it_on_the_same_k_points": {"sizes_of_spin_moments_μB": {"Ti": 1.69}}, "list_of_orders": [{"order": "the ground state's order (spins opposed in all of the Ti–Ti pairs at 4.17 Å and half at 7.27 Å)", "energy_meV_per_magnetic_atom": -2.5}, {"order": "spins opposed in all of the Ti–Ti pairs at 4.17 Å and none at 7.27 Å", "energy_meV_per_magnetic_atom": -2.3}, {"order": "spins opposed in none of the Ti–Ti pairs at 4.17 Å and all at 7.27 Å", "energy_meV_per_magnetic_atom": -2.3}, {"order": "spins opposed in none of the Ti–Ti pairs at 4.17 Å and half at 7.27 Å", "energy_meV_per_magnetic_atom": -2.2}, {"order": "parallel spins", "energy_meV_per_magnetic_atom": 0}]}, "ground_state": {"method": "r²SCAN+U+rVV10", "program": "dft", "energy_above_hull_meV_per_atom": 0}, "notes_on_the_results": {"notes": ["By their coarse meshes of k-points, the list's energies can be several meV off.", "Spins are opposed in all of the Ti–Ti pairs at 4.17 Å. The spins form alternating (011) layers, 3.6 Å apart.", "This is the lowest state found from 13 collinear starts. The list's distances and energies, per Ti, are from rougher runs with fewer k-points, on the structure relaxed from parallel spins. With the two compared states relaxed and with the full k-points, this state lies 2.5 meV per Ti below parallel spins. The list leaves out further states, from −1.9 up.", "The electrons with a U may settle in several states, and this is the lowest that a search found in this cell."]}}